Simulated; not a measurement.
{"formula": "CuVO3F", "space_group": "P-1", "property": "infrared spectrum", "method": {"name": "r²SCAN, from the harmonic vibrations at Γ and the Born charges, with those charges from Berry phases, and with the electronic permittivity in HSE06", "program": "dft", "known_error": "In our tests of r²SCAN on 200 measured infrared and Raman lines of 41 crystals, half of the frequencies were within 1.6% and nine in ten within 7%, soft ones worst, but no intensity was compared with a measurement; none of those tests was on a magnet."}, "notes": ["In our tests HSE06's electronic permittivity was 5% below the measured one in MnO, and 7 to 25% below PBEsol+U's in four oxides.", "By symmetry, the optical modes are 18Ag, seen in Raman spectra alone; and 15Au, seen in infrared spectra alone.", "Only a few kinds of bond are examined in naming a mode's motion, so it may also stretch others.", "The lines are at their harmonic, transverse frequencies. Stability away from Γ wasn't calculated. Intensities are areas, averaged over directions and for a mole of the formula as it's written. A relative one has the largest as 100, and is null where symmetry forbids the line. Only the main shares of the kinetic energy are given.", "The remaining notes are on the crystal's structure and ground state.", "r²SCAN can choose the wrong magnetic order, or give one to a crystal that really has none."], "caution": "Some of these results are doubtful; see the notes after them.", "values": {"infrared_active_lines": 15, "strongest_line_cm-1": 485, "its_intensity_km_per_mol": 1282, "total_intensity_km_per_mol": 7779, "highest_polar_longitudinal_frequency_cm-1": 1047, "lines": [{"frequency_cm-1": 96, "symmetry": "Ag", "relative_intensity": null, "raman_active": true, "kinetic_energy": "Cu 85%"}, {"frequency_cm-1": 120, "symmetry": "Au", "relative_intensity": 6, "raman_active": false, "kinetic_energy": "Cu 59%, V 28%"}, {"frequency_cm-1": 137, "symmetry": "Ag", "relative_intensity": null, "raman_active": true, "kinetic_energy": "V 58%, O 20%"}, {"frequency_cm-1": 146, "symmetry": "Ag", "relative_intensity": null, "raman_active": true, "kinetic_energy": "Cu 44%, V 30%, O 18%"}, {"frequency_cm-1": 164, "symmetry": "Ag", "relative_intensity": null, "raman_active": true, "kinetic_energy": "Cu 52%, V 24%"}, {"frequency_cm-1": 175, "symmetry": "Au", "relative_intensity": 38, "raman_active": false, "kinetic_energy": "O 37%, F 24%, Cu 22%"}, {"frequency_cm-1": 188, "symmetry": "Ag", "relative_intensity": null, "raman_active": true, "kinetic_energy": "F 42%, V 29%, O 19%"}, {"frequency_cm-1": 205, "symmetry": "Au", "relative_intensity": 13, "raman_active": false, "kinetic_energy": "O 34%, Cu 28%, F 24%"}, {"frequency_cm-1": 209, "symmetry": "Ag", "relative_intensity": null, "raman_active": true, "kinetic_energy": "O 47%, F 30%"}, {"frequency_cm-1": 238, "symmetry": "Au", "relative_intensity": 7, "raman_active": false, "kinetic_energy": "F 61%, O 23%"}, {"frequency_cm-1": 252, "symmetry": "Ag", "relative_intensity": null, "raman_active": true, "kinetic_energy": "O 47%, F 26%, V 18%"}, {"frequency_cm-1": 274, "symmetry": "Au", "relative_intensity": 22, "raman_active": false, "kinetic_energy": "O 79%"}, {"frequency_cm-1": 290, "symmetry": "Ag", "relative_intensity": null, "raman_active": true, "kinetic_energy": "O 62%, F 24%"}, {"frequency_cm-1": 295, "symmetry": "Au", "relative_intensity": 26, "raman_active": false, "kinetic_energy": "O 53%, F 28%, V 18%"}, {"frequency_cm-1": 305, "symmetry": "Ag", "relative_intensity": null, "raman_active": true, "kinetic_energy": "O 68%, F 17%"}, {"frequency_cm-1": 323, "symmetry": "Au", "relative_intensity": 48, "raman_active": false, "kinetic_energy": "O 77%"}, {"frequency_cm-1": 338, "symmetry": "Ag", "relative_intensity": null, "raman_active": true, "kinetic_energy": "O 55%, F 34%"}, {"frequency_cm-1": 341, "symmetry": "Au", "relative_intensity": 41, "raman_active": false, "kinetic_energy": "F 40%, O 37%, Cu 20%"}, {"frequency_cm-1": 348, "symmetry": "Ag", "relative_intensity": null, "raman_active": true, "kinetic_energy": "O 35%, F 32%, V 20%"}, {"frequency_cm-1": 383, "symmetry": "Au", "relative_intensity": 15, "raman_active": false, "kinetic_energy": "O 36%, Cu 28%, V 20%"}, {"frequency_cm-1": 397, "symmetry": "Ag", "relative_intensity": null, "raman_active": true, "kinetic_energy": "O 49%, Cu 27%"}, {"frequency_cm-1": 429, "symmetry": "Au", "relative_intensity": 65, "raman_active": false, "kinetic_energy": "O 45%, F 28%, V 22%"}, {"frequency_cm-1": 440, "symmetry": "Ag", "relative_intensity": null, "raman_active": true, "kinetic_energy": "F 40%, O 37%, Cu 15%"}, {"frequency_cm-1": 459, "symmetry": "Ag", "relative_intensity": null, "raman_active": true, "kinetic_energy": "O 88%"}, {"frequency_cm-1": 459, "symmetry": "Au", "relative_intensity": 35, "raman_active": false, "kinetic_energy": "O 65%, V 20%"}, {"frequency_cm-1": 485, "symmetry": "Au", "relative_intensity": 100, "raman_active": false, "kinetic_energy": "O 73%, F 17%", "motion": "stretches V–O"}, {"frequency_cm-1": 503, "symmetry": "Ag", "relative_intensity": null, "raman_active": true, "kinetic_energy": "O 79%, V 19%"}, {"frequency_cm-1": 520, "symmetry": "Au", "relative_intensity": 22, "raman_active": false, "kinetic_energy": "O 87%"}, {"frequency_cm-1": 650, "symmetry": "Ag", "relative_intensity": null, "raman_active": true, "kinetic_energy": "O 95%", "motion": "stretches V–O"}, {"frequency_cm-1": 654, "symmetry": "Au", "relative_intensity": 84, "raman_active": false, "kinetic_energy": "O 83%", "motion": "stretches V–O"}, {"frequency_cm-1": 731, "symmetry": "Ag", "relative_intensity": null, "raman_active": true, "kinetic_energy": "O 87%", "motion": "stretches V–O"}, {"frequency_cm-1": 948, "symmetry": "Au", "relative_intensity": 85, "raman_active": false, "kinetic_energy": "O 83%, V 17%", "motion": "stretches V–O"}, {"frequency_cm-1": 982, "symmetry": "Ag", "relative_intensity": null, "raman_active": true, "kinetic_energy": "O 79%, V 21%", "motion": "stretches V–O"}]}, "structure": {"cell": {"a": 3.514, "b": 6.377, "c": 6.368, "alpha": 67.47, "beta": 87.75, "gamma": 83.04}, "sites": [["Cu", "2i", 0.2161, 0.3448, 0.2054], ["V", "2i", 0.2419, 0.1676, 0.7871], ["O", "2i", 0.1869, 0.3941, 0.887], ["O", "2i", 0.2224, 0.3075, 0.513], ["O", "2i", 0.2527, 0.9157, 0.1448], ["F", "2i", 0.312, 0.8576, 0.7415]], "relaxed_in": "r²SCAN", "starting_structure": "a calculated one from the Open Quantum Materials Database"}, "ground_state": {"method": "r²SCAN", "program": "dft", "energy_above_hull_meV_per_atom": 0, "magnetic_order": "antiferromagnetic"}, "notes_on_the_results": {"notes": ["The second strongest line, at 948 cm⁻¹, is 85% as strong as the strongest, so a small error could make them change places.", "The Born charges, as means over directions and each element's atoms, are 2.24 for Cu, 6.06 for V, −2.28 for O and −1.46 for F. A line's dipole needn't follow from the mean Born charges, since their principal values run from 1.72 to 2.60 for Cu, from 4.47 to 8.04 for V, from −6.57 to −0.51 for O and from −2.29 to −0.67 for F.", "The remaining notes are on the crystal's structure and ground state.", "Without a U, the gap in r²SCAN of a compound with moments on an open d shell can be several times too narrow."]}, "run_times": {"this_property": ["r²SCAN finite-difference Γ-point phonons with their ground state (12 atoms, 180 k-points, spin-polarised): 9.0 min on 16 vCPUs (AMD EPYC).", "r²SCAN single point with Berry-phase polarisation, 37 runs (12 atoms, 396 k-points, spin-polarised): 22 to 59 s each on 16 vCPUs, summing to 22 min.", "HSE06 single point (12 atoms, 60 k-points, spin-polarised): 43 s on 16 vCPUs (AMD EPYC).", "HSE06 DFPT permittivity and Born charges with their ground state (12 atoms, 60 k-points, further k-points of its own for the field's response, spin-polarised): 5.9 min on 32 vCPUs (AMD EPYC).", "Together these used 12 vCPU-hours."]}}